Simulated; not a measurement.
{"formula": "Cs4UGe8O20", "space_group": "P2_1/c", "property": "refractive index and optical absorption", "method": {"name": "r²SCAN+U by independent particles, moved to HSE06's gap, without excitons, local fields, phonons or spin–orbit coupling", "program": "dft", "known_error": "We have no test on magnets, and in our tests on 54 other crystals with direct gaps over 1.2 eV, it missed the refractive index measured below the gap by 3% on average."}, "notes": ["In a magnet one shift for all transitions is crude, and those within an ion's own shell, which colour many such crystals, are missing. With uranium, spin–orbit coupling could lower the edge by anything from almost nothing to about 1.2 eV, and no value from this spectrum is corrected for that. If p, d or f levels of uranium form a band edge, spin–orbit coupling mixes them, which can brighten a weak or forbidden transition, though not one that parity forbids, and can shrink the spread between polarisations. r²SCAN+U misplaces the f levels of uranium, so the transitions from or to them are unreliable.", "Spin–orbit coupling, which is left out, splits a partly filled f shell, and may change the gap and this spectrum markedly.", "The onsets share the error of HSE06's gap. We have no test on such magnets, and in our tests on four magnetic dioxides of actinides HSE06 missed the measured gap by 0.3 eV on average.", "The remaining notes are on the crystal's structure and ground state.", "The ground state's moments on uranium are the spins alone, without the orbital moments that spin–orbit coupling brings. The real moments on uranium, and their order, may be quite different, or they may vanish.", "In our tests on UO₂, CeO₂ and CeF₃, the gap in r²SCAN+U was about 1 to 3 eV too narrow (against the measured gaps in Chen and Kaltsoyannis, J. Phys. Chem. C 126, 11426, 2022; Lukens et al., Chemical Science, 2023; and Itoh et al., Journal of Luminescence, 2009).", "With spin–orbit coupling a gap in r²SCAN+U is usually too narrow, so it needn't be nearer the real one than the gap without.", "r²SCAN+U can choose the wrong magnetic order, or give one to a crystal that really has none."], "caution": "The crystal's structure or ground state is in some doubt; see the notes after the results.", "values": {"refractive_index_at_long_wavelengths": 1.71, "electronic_permittivity": 2.91, "refractive_index_at_589_nm": 1.73, "refractive_index_at_589_nm_by_polarisation": {"at 7° from a": 1.71, "nearly perpendicular to the ab plane": 1.72, "along b": 1.75}, "birefringence_at_long_wavelengths": 0.031, "birefringence_at_589_nm": 0.035, "abbe_number": null, "onset_of_direct_absorption_at_1_per_μm_eV": 5.0, "onset_above_band_gap_eV": 2.6, "onset_of_direct_absorption_at_10_per_μm_eV": 6.14, "direct_absorption_at_589_nm_per_μm": 0, "efficiency_of_an_ideal_solar_cell_0.5_μm_thick_by_direct_absorption_percent": 1.7}, "structure": {"cell": {"a": 7.483, "b": 12.467, "c": 14.342, "beta": 121.3}, "sites": [["Cs", "4e", 0.3079, 0.0581, 0.8223], ["Cs", "4e", 0.335, 0.0776, 0.3309], ["U", "2a", 0, 0, 0], ["Ge", "4e", 0.036, 0.608, 0.003], ["Ge", "4e", 0.2057, 0.7297, 0.4012], ["Ge", "4e", 0.2457, 0.7235, 0.6956], ["Ge", "4e", 0.3568, 0.2372, 0.0743], ["O", "4e", 0.0669, 0.6531, 0.8913], ["O", "4e", 0.1357, 0.6106, 0.4335], ["O", "4e", 0.1436, 0.1878, 0.478], ["O", "4e", 0.1297, 0.5991, 0.6527], ["O", "4e", 0.1467, 0.7041, 0.2656], ["O", "4e", 0.1661, 0.0056, 0.5873], ["O", "4e", 0.2583, 0.6994, 0.0984], ["O", "4e", 0.2979, 0.1051, 0.0817], ["O", "4e", 0.479, 0.7505, 0.981], ["O", "4e", 0.4841, 0.1996, 0.7035]], "relaxed_in": "r²SCAN+U (U = 1 eV on uranium)", "starting_structure": "a measured one from the Crystallography Open Database"}, "ground_state": {"method": "r²SCAN+U", "program": "dft", "energy_above_hull_meV_per_atom": 0, "magnetic_order": "ferromagnetic", "kind_of_order_is_decided_in_this_method": false}, "notes_on_the_results": {"notes": ["Every transition is moved up by 0.88 eV, which makes the least direct gap 2.40 eV, as in HSE06. That is also its band gap.", "The transition across r²SCAN+U's least direct gap, at Γ, is weak: its Kane energy 2|p|²/m is 0.02 eV, as a mean over polarisations. That is summed over the 2 transitions within about 0.03 eV of the lowest. No transition at that point up to 3.0 eV higher has a mean Kane energy of 1 eV.", "Direct absorption that is under 1 per μm, but can still matter in a thick piece, begins at the least direct gap of 2.40 eV.", "Some polarisation reaches 1 per μm at 4.96 eV, and at 5.31 eV all of them do, a spread of 0.35 eV. The first polarisation lies nearly perpendicular to the bc plane and the last along b, 90° apart. In between, the strongest absorption falls back to 1.4 per μm, at 5.14 eV.", "The mean index rises by 0.0191 from 656 to 486 nm, for an Abbe number of 38.3, which doesn't count, since the crystal absorbs at or near those wavelengths.", "Sunlight (AM1.5G) offers 7.5 mA/cm² above the band gap of 2.40 eV, of which a film 500 nm thick on a mirror, with no reflection at its front, absorbs 0.9. With only the radiative loss of a perfect absorber with that gap, a film's efficiency would be 1.7%.", "The remaining notes are on the crystal's structure and ground state.", "The magnetic order is undecided, since the lowest states are too close to rank with confidence. The spins lie 7.5 Å or more apart and hardly couple, so they would be paramagnetic at all but the lowest temperatures.", "The ground state's band edges weren't searched for again with spin–orbit coupling, so its gap with that may be too wide."]}, "run_times": {"this_property": ["HSE06 single point, 2 runs (66 atoms, 4 k-points, spin-polarised): 18 to 23 min each on 32 vCPUs (Intel Xeon).", "PBEsol+U single point, 2 runs (66 atoms, 2 k-points, spin-polarised): 49 s to 2.3 min each on 4 vCPUs (AMD EPYC).", "PBEsol+U search for the lowest filling of the orbitals (66 atoms, 2 k-points, spin-polarised, light settings): 2.6 min on 16 vCPUs (Intel Xeon).", "r²SCAN+U single point with independent-particle optics (66 atoms, 45 k-points, 251 empty bands, k·p interpolation between the k-points, spin-polarised): 43 min on 32 vCPUs (AMD EPYC).", "r²SCAN+U single point with independent-particle optics (66 atoms, 45 k-points, 1 k-point for the optics, 123 empty bands, spin-polarised): 7.8 min on 16 vCPUs (AMD EPYC).", "Together these used 48 vCPU-hours."]}}